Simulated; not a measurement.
{"film": "amorphous In–Zn oxide (In:Zn = 2:1)", "defect": "one added H", "method": "Plane-wave PAW DFT in VASP 6.6.1, with the potentials In_d, Ga_d_GW, Zn, O and H, at 450 eV, in a periodic amorphous cell of about 72 metal atoms, made self-consistent at the one k-point (¼, ¼, ¼). Each run begins with a rough one in PBEsol, which in a charged cell gives a BRMIX warning, as it starts from neutral atoms. Every run is a single point at a structure that r²SCAN relaxed in our DFT code, in a cell that a learned potential had quenched. A defect's structure is a minimum from a search about one site. It needn't be the lowest there, nor its charge the stable one. The cell has one defect for about 100 O, and a uniform background cancels any charge. Its O are matched to the perfect film's by the least movement, which also names any vacant site, and a distance from the defect is from the nearest of that site and its H. r²SCAN and LAK are meta-GGAs, and HSE06 is a screened hybrid. A shift is a core electron's binding energy, as XPS sees it, less its element's mean in the perfect cell. An initial-state shift has no hole, and is that of the depth of r²SCAN's 1s level, for the metals too. A shift with the hole comes from the cost in total energy of taking an electron from one atom's O 1s, In 3d, Ga 2p or Zn 2p shell and out of the cell, while the valence electrons relax, without spin, and the atoms and the other core electrons are held. That cost less the 1s level's depth is set against its mean over eight O, or two atoms of that metal, drawn at random from the perfect cell, and the difference is added to the initial-state shift. A defect's cell is aligned with the perfect one on the levels of the half of the atoms that lie furthest from the defect. The atoms described are any hydroxyl's O, the nearest metal to any H on metal and, where electrons are trapped, the nearby metal or pair of metals whose spheres gain most s electrons in r²SCAN. Beside an H, those must also match the metals that hold the electrons in our DFT code. If that leaves no O or no metal, the most changed one is added, which is that within 4 Å whose 1s level the defect moves most, up or down. In, Ga and Zn count as bonded to O within 2.65, 2.35 and 2.5 Å, and to H within 2.45, 2.2 and 2.25, and H to O within 1.3.", "film's_making": "The film is modelled by 8 cubic, periodic and stoichiometric cells of 168 atoms, with no surface and no hydrogen of their own. A learned potential cooled each from a melt, at 30 K/ps from 1,900 to 700 K, at no pressure. Most compositions were cooled more slowly, but those like this one then tend to crystallise. r²SCAN relaxed the cells to zero pressure, though a cube keeps a shear stress of about 1 GPa, and aged them: it put a vacancy (neutral, and +2) or a proton at each O, or a hydride beside each metal atom, relaxed, undid that and relaxed again, and kept any form that was over 0.04 eV lower with no O–O or metal–metal bond. A wider search can still find lower ones. A sputtered or ALD film isn't made so, and its structure may differ.", "known_errors": "An initial-state shift can have the wrong sign beside a defect: in our first 450 or so defects, r²SCAN's hole added 0.4 to 1.0 eV at a hydroxyl, and took 0.3 to 1.0 eV from a metal with trapped electrons, 0.2 ± 0.1 from a hydride's metal and 0.1 ± 0.2 from an O beside a vacancy. Beside a charged defect that was alone, with no free carriers, the shifts would be roughly 0.2 eV higher for each positive charge and lower for each negative one, which can be 100% of them, and that isn't added. The few drawn atoms leave the zero of the shifts with a hole unsure by about 0.04 eV, or 8% of a shift of 0.5 eV. In five defects' cells, a cutoff of 600 eV or four k-points moved r²SCAN's shifts by at most 0.01 eV, or 2% of their mean size. Between gases, such shifts were within about 5% of those of PySCF with all electrons, though each metal had only two or three gases. No larger cell was tried, and no second code has repeated a film.", "lab_check": "Against hydroxyls' measured O 1s shifts in eight crystalline hydroxides and oxyhydroxides, r²SCAN's were 14% (0.16 eV) off on average, mostly too small, which passes our bar of 25%. LAK's and HSE06's were 12% off. In amorphous InGaZnO₄, ZnGa₂O₄ and ZnAl₂O₄, seven separations of O 1s from a metal's line, less the same in that metal's own oxide, were 92% (0.23 eV) off in r²SCAN, which misses that bar, though the sources themselves scatter by 0.1 to 0.3 eV. The shifts of metal–metal bonds in GaSe and InSe had the right sign and were 33% too small, but are too few for a test. No shift at a vacancy or a hydride was checked.", "series": "XPS shifts: added H atoms in amorphous In–Zn oxide (In:Zn = 2:1)", "cell": {"name": "cell 6, site 154", "atoms_with_no_defect": "In48 Zn24 O96", "side_Å": 13.01, "film's_density_g/cm³": 6.48}, "charge": "−1", "hydrogen_is": "a hydroxyl", "atoms_within_4_Å_of_the_defect_or_described_below,_by_their_numbers_in_this_cell,_xyz_in_Å": "H 168: 0.00 0.00 0.00; O 151: -0.70 -0.12 -0.68; Zn 67: 0.50 0.69 -2.00; O 122: 1.90 -0.48 -1.04; In 32: 0.54 0.67 2.09; In 24: -1.52 -1.81 0.53; In 2: 2.00 -1.53 0.81; Zn 52: -2.35 1.11 -0.65; O 146: 1.46 2.14 0.82; O 81: 0.36 -2.95 0.53; O 149: -2.97 -0.19 0.71; In 30: 2.94 1.42 -0.57; O 96: 1.51 2.33 -1.96; O 85: -1.61 2.77 -1.18; O 144: -1.14 2.01 2.52; In 40: 0.35 3.43 -0.50; O 90: -1.00 -0.57 3.38; O 102: -2.75 0.27 -2.44; O 150: -2.02 -2.92 -1.19; O 100: 0.73 -0.13 -3.68; O 165: 3.86 0.11 0.88", "about_this_form": ["A wider search in r²SCAN has since found a lower form at this site and charge.", "In r²SCAN this form's highest filled level lies over the conduction edge or within 0.3 eV of it, so in a larger cell the band may take its electrons.", "Its H is bonded as at charge +1, and metals nearby trap the two further electrons. Except in Ga-rich films with no In, such forms nearly always lie over their site's form at +1 in HSE06, even with the Fermi level at the conduction edge.", "The film doesn't go back once this defect is undone, so its changes include a lasting rearrangement."], "atoms": [{"line": "O 1s of atom 151", "is": "a hydroxyl's O", "neighbours_(and_how_many_O_each_metal_has)": "Zn at 1.96 Å (4 O), Zn at 2.06 Å (4 O), In at 2.24 Å (5 O); H at 0.979 Å", "from_the_defect_Å": 0.98, "in_the_perfect_film": "Zn at 1.93 Å (4 O), Zn at 2.12 Å (4 O), In at 2.12 Å (5 O), In at 2.24 Å (6 O)", "moved_from_there_Å": 0.81, "initial-state_shift_in_r²SCAN_eV": 1.24, "of_which_the_change_from_the_perfect_film_eV": 0.88, "shift_with_the_hole_eV": {"r²SCAN": 1.69, "LAK": 1.73, "HSE06": 1.65}}, {"line": "In 3d of atom 32", "is": "a metal with a share of the trapped electrons", "neighbours": "O at 2.08, 2.15, 2.19 and 2.35 Å; nearest metal In at 2.93 Å", "from_the_defect_Å": 2.26, "in_the_perfect_film": "O at 2.10, 2.15, 2.16, 2.17, 2.24 and 2.28 Å; nearest metal Zn at 3.03 Å", "moved_from_there_Å": 0.17, "s_electrons_gained_in_r²SCAN": 0.18, "initial-state_shift_in_r²SCAN_eV": 0.09, "of_which_the_change_from_the_perfect_film_eV": 0.4, "shift_with_the_hole_eV": {"r²SCAN": -0.64, "LAK": -0.71, "HSE06": -0.75}}], "other_atoms_within_4_Å": {"columns": "the atom (and its neighbours), its distance from the defect in Å, its initial-state shift in r²SCAN, and the change in that from the perfect film, in eV", "rows": ["Zn 67 (4 O) 2.17 0.65 0.11", "O 122 (In3Zn) 2.22 -0.10 -0.17", "In 24 (5 O) 2.42 0.43 0.26", "In 2 (5 O) 2.64 0.10 -0.05", "Zn 52 (4 O) 2.68 0.38 0.07", "O 146 (In3Zn) 2.72 -0.28 -0.03", "O 81 (In4) 3.02 0.24 -0.07", "O 149 (In3Zn) 3.06 0.49 0.23", "In 30 (6 O) 3.31 -0.41 0.04", "O 96 (In2Zn2) 3.41 0.29 0.26", "O 85 (In2Zn) 3.42 -0.27 0.12", "O 144 (In3Zn) 3.42 -0.30 0.07", "In 40 (6 O) 3.49 -0.36 0.04", "O 90 (In4) 3.57 0.27 0.11", "O 102 (InZn3) 3.69 0.51 -0.01", "O 150 (In3Zn) 3.75 0.68 0.07", "O 100 (In2Zn2) 3.75 -0.14 0.09", "O 165 (In3Zn) 3.96 -0.08 0.12"]}, "initial-state_shifts_in_r²SCAN_of_the_cell's_95_O_other_than_a_hydroxyl's": {"mean_change_from_the_perfect_film_of_the_12_within_4_Å_eV": 0.07, "greatest_eV": {"here": 0.68, "at_the_same_sites_in_the_perfect_film": 0.66}, "number_over_+0.8_eV": {"here": 0, "at_the_same_sites_in_the_perfect_film": 0}}, "rough_addition_to_the_shifts_beside_the_defect_if_it_were_alone,_with_no_background_or_free_carriers,_as_a_point_charge_in_the_film's_calculated_static_permittivity_eV": -0.18, "mean_seconds_for_one_hole_on_16_vCPUs,_with_the_last_two_starting_from_r²SCAN's_orbitals": {"the start in PBEsol": 202, "r²SCAN": 428, "LAK": 563, "HSE06": 2282}, "run_times": ["r²SCAN ground state, with core levels and field gradients, in VASP, 2 runs (168 to 169 atoms): 589 to 817 s each on 16 vCPUs (AMD EPYC, Intel Xeon).", "single points with a core hole in r²SCAN, then LAK, then HSE06, in VASP, 2 runs (169 atoms): 3,409 to 3,545 s each on 16 vCPUs (Intel Xeon).", "LAK ground state, with core levels and field gradients, in VASP (169 atoms): 1,048 s on 16 vCPUs (AMD EPYC).", "HSE06 ground state, with core levels and field gradients, in VASP (169 atoms): 3,611 s on 16 vCPUs (AMD EPYC)."]}